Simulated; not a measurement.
{"formula": "Sn3Bi", "space_group": "Immm", "property": "relaxed structure and formation energy", "method": {"name": "r²SCAN+rVV10", "program": "our DFT code"}, "notes": ["The values with spin–orbit coupling rest on a further run, with no atom moved. All the others leave it out. In our tests on six compounds, our DFT code and VASP differed by 0.01 eV per atom on average in the coupling's effect on the formation energy.", "The hull is built from a list of measured and predicted phases of these elements, in the same method. Most of those were relaxed by a learned potential and then loosely by DFT, which in a few left the potential's cell as it was.", "Without spin–orbit coupling, which lowers free atoms of Tl, Pb, Bi and Po, the cohesive energy is too high.", "The states at the Fermi level are averaged over about 0.1 eV.", "A label such as Sn1 counts that element's sites, in the structure's order.", "The formation energy is relative to grey Sn and rhombohedral Bi."], "values": {"formation_energy_eV_per_atom": 0.098, "energy_above_hull_meV_per_atom": 98, "cohesive_energy_eV_per_atom": 3.14, "band_gap_eV": 0.0, "states_at_fermi_level_per_eV_per_atom": 0.47, "unenhanced_sommerfeld_coefficient_mJ_per_K2_per_mol_of_atoms": 1.11, "density_g_per_cm3": 8.19, "volume_Å3_per_atom": 28.63, "magnetic_order": "none", "formation_energy_with_spin_orbit_eV_per_atom": 0.108, "band_gap_with_spin_orbit_eV": 0.0, "states_at_fermi_level_with_spin_orbit_per_eV_per_atom": 0.47, "dimensions_of_bonding": 3, "is_polar": false, "nearest_neighbours_Å": {"Sn–Sn": 3.02, "Sn–Bi": 3.15}, "neighbours": {"Sn1": "4 Sn (2 at 3.02 and 2 at 3.27 Å) and 4 Bi at 3.27 Å", "Sn2": "7 Sn (1 at 3.02 and 6 at 3.27 Å) and 1 Bi at 3.15 Å", "Bi": "6 Sn (2 at 3.15 and 4 at 3.27 Å) and 2 Bi at 3.27 Å"}, "lowest_mixture_of_other_formulas": [{"formula": "Sn", "share_of_atoms": 0.75}, {"formula": "Bi", "share_of_atoms": 0.25}], "energy_above_that_mixture_meV_per_atom": 98}, "structure": {"cell": {"a": 3.27, "b": 5.669, "c": 12.356}, "sites": [["Sn", "2a", 0, 0, 0], ["Sn", "4i", 0, 0, 0.2448], ["Bi", "2c", 0.5, 0.5, 0]], "relaxed_in": "r²SCAN+rVV10", "before_relaxation": {"source": "a calculated one from the Alexandria database", "space_group": "Imm2", "cell": {"a": 3.359, "b": 11.503, "c": 5.964}, "sites": [["Sn", "2a", 0, 0, 0], ["Sn", "4d", 0, 0.2577, 0.3182], ["Bi", "2b", 0, 0.5, 0.9931]]}}, "notes_on_the_results": {"notes": ["DFT reaches this structure both by itself and after a learned potential has taken the relaxation's first steps. No distortion of lower symmetry was looked for, except any that an order of spins or orbitals brings, so the crystal may be unstable against one.", "The crystal's relaxation began in space group Imm2 with 4 atoms in the primitive cell, and ended within 0.03 Å of the higher symmetry of space group Immm.", "Another structure of this formula, one from the Materials Project in space group Fm-3m, lies 100 meV per atom above the crystal.", "No lower state came from starting with parallel or opposed spins."], "on_the_method": {"known_error": "On compounds with a large volume per atom in our tests, it missed measured formation enthalpies by 0.06 eV per atom and volumes by 1.7% on average. Its competing phases and elements may have used any of our builds. Put on one zero, their energies agreed within 0.13 meV per atom in nine of ten, but about one magnetic run in fifty ended in another state."}}, "run_times": {"relaxation_and_ground_state": ["The learned potential PET-MAD, first guess at the structure, which DFT may not use (4 atoms): 12 s on 4 vCPUs (AMD EPYC).", "Our DFT code, r²SCAN+rVV10 single point, 7 runs (4 atoms): from 8 s (432 k-points, light settings) to 14 s (432 k-points, spin-polarised, light settings) on 4 vCPUs, summing to 79 s.", "Our DFT code, r²SCAN+rVV10 single point, 4 runs (8 atoms, spin-polarised, light settings): from 7 s to 10 s (both of those: 216 k-points) on 16 vCPUs (AMD EPYC), summing to 34 s.", "Our DFT code, r²SCAN+rVV10 relaxation, 5 runs (4 atoms): from 6 s (432 k-points, 2 steps) to 22 s (2,000 k-points, 7 steps) on 16 vCPUs (AMD EPYC), summing to 73 s.", "Our DFT code, r²SCAN+rVV10 relaxation, 3 runs (4 atoms): from 9 s (128 k-points, 6 steps) to 16 s (128 k-points, 13 steps) on 4 vCPUs, summing to 36 s.", "Our DFT code, r²SCAN+rVV10 single point with band energies (4 atoms, 432 k-points, bands at 327 k-points): 11 s on 16 vCPUs (AMD EPYC).", "Our DFT code, r²SCAN+rVV10 single point with density of states (4 atoms, 1,296 k-points): 14 s on 16 vCPUs (AMD EPYC).", "Our DFT code, r²SCAN+rVV10+SOC single point with density of states (4 atoms, 1,296 k-points): 39 s on 16 vCPUs (AMD EPYC).", "Together these used 54 vCPU-minutes."]}}